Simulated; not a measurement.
{"formula": "SrHg2Sn2", "space_group": "C2/m", "property": "Mössbauer parameters", "of": {"nucleus": "119Sn"}, "method": {"name": "r²SCAN", "program": "dft", "known_error": "In our tests its isomer shifts missed 27 measured ones by 0.12 mm/s on average, and its splittings were typically a quarter off, and too large for tin(II)."}, "notes": ["The parameters are for atoms at rest. Velocities are for the γ ray of 23.87 keV. The splitting has the sign of eQVzz, for the excited level's tabulated quadrupole moment Q of −132 mb (Stone, IAEA, INDC(NDS)-0833, 2021). A site's number counts its element's sites in the structure's order.", "The isomer shift is against CaSnO₃ or SnO₂, from the density at the nucleus by a straight line that is fitted to the measured shifts of 27 sites. How well it ranks similar crystals hasn't been tested.", "Spin–orbit coupling is left out, which can move the gradients at and beside Hg and Sn. In our tests it moved some heavy elements' by next to nothing, and Bi's in Bi₂Se₃ by over half."], "caution": "The crystal's structure or ground state is in some doubt; see the notes after the results.", "values": {"sites": {"Sn1": {"isomer_shift_mm_per_s": 2.12, "quadrupole_splitting_mm_per_s": -0.3, "Vzz_1e21_V_per_m2": 3.38, "asymmetry": 0.7, "Vzz_axis": "along c (towards a neighbouring Hg)"}, "Sn2": {"isomer_shift_mm_per_s": 2.1, "quadrupole_splitting_mm_per_s": -0.52, "Vzz_1e21_V_per_m2": 6.25, "asymmetry": 0.26, "Vzz_axis": "towards a neighbouring Sn"}}, "mean_isomer_shift_mm_per_s": 2.11}, "structure": {"cell": {"a": 12.843, "b": 4.949, "c": 10.102, "beta": 118.07}, "sites": [["Sr", "4i", 0.1753, 0, 0.2154], ["Hg", "4i", 0.1554, 0, 0.8563], ["Hg", "4i", 0.3909, 0, 0.5923], ["Sn", "4i", 0.1253, 0, 0.5565], ["Sn", "4i", 0.4381, 0, 0.0901]], "relaxed_in": "r²SCAN", "starting_structure": "a calculated one from the Materials Project"}, "ground_state": {"method": "r²SCAN", "program": "dft", "energy_above_hull_meV_per_atom": 0, "magnetic_order": "none"}, "notes_on_the_results": {"notes": ["By Löwdin's projections, Sn1's valence shell holds 1.55 s and 3.21 p electrons, of which the p orbital along the axis of Vzz holds 1.09 electrons, and the two across it 1.06 each on average; Sn2's valence shell holds 1.55 s and 3.24 p electrons, of which the p orbital along the axis of Vzz holds 0.93 electrons, and the two across it 1.15 each on average. These counts move charge from anions to cations, so they compare only between sites with like neighbours, and to about 0.03 electron. In our tests such counts followed large changes of a gradient, but not always those of about 10%. In a few test crystals an s electron was worth about +3.6 mm/s of shift, and a p electron −0.4.", "The remaining notes are on the crystal's structure and ground state.", "Learned potentials relaxed some other structures of this formula and put them higher, and DFT didn't calculate them, so one may still be lower."]}, "run_times": {"this_property": ["r²SCAN single point with electric field gradients, 2 runs (10 atoms): 13 s (756 k-points) and 43 s (1,512 k-points) on 16 vCPUs (AMD EPYC).", "r²SCAN single point (10 atoms, 375 k-points): 14 s on 16 vCPUs (AMD EPYC).", "Together these used 19 vCPU-minutes."]}}